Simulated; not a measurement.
{"formula": "KBeAs", "space_group": "Pnma", "property": "Bader charges", "method": {"name": "r²SCAN, with Bader's analysis of the density", "program": "our DFT code", "known_error": "In our tests on over 100 crystals, our DFT code's and VASP's mean charges of an element differed by 0.01 e in the median, and by about 0.3 e at most, in perchlorates, where our DFT code's match a calculation with all the electrons."}, "notes": ["A Bader charge is not an oxidation state: in a salt it's usually smaller, and in an alloy it also counts how the atoms share the space.", "Our own script averages the atoms' charges, and gives any maximum of the density on a bond between two like atoms of a non-metal or metalloid to those atoms.", "The remaining notes are on the crystal's structure and ground state.", "The gap in r²SCAN is typically 20 to 30% too narrow, by our tests."], "structure": {"cell": {"a": 6.147, "b": 3.826, "c": 12.464}, "sites": [["K", "4c", 0.0986, 0.25, 0.1592], ["Be", "4c", 0.0657, 0.25, 0.4662], ["As", "4c", 0.3511, 0.25, 0.8885]], "relaxed_in": "r²SCAN", "starting_structure": "a calculated one from the Open Quantum Materials Database"}, "values": {"mean_charges_e": {"K": 0.79, "Be": 1.56, "As": -2.35}, "mean_basin_volumes_Å3": {"K": 22.8, "Be": 3.2, "As": 47.4}}, "ground_state": {"method": "r²SCAN", "program": "our DFT code", "energy_above_hull_meV_per_atom": 0, "magnetic_order": "none"}, "run_times": {"this_property": ["Our DFT code, r²SCAN single point with Bader charges (12 atoms, 150 k-points): 28 s on 4 vCPUs (Intel Xeon)."]}}